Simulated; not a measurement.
{"formula": "RbK2TaTe4", "space_group": "I-42m", "property": "refractive index and optical absorption", "method": {"name": "r²SCAN+rVV10 by independent particles, moved to HSE06's gap, without excitons, local fields, phonons or spin–orbit coupling", "program": "dft", "known_error": "In our tests on 54 crystals with direct gaps over 1.2 eV, it missed the refractive index measured below the gap by 3% on average, while Abbe numbers were about a quarter too high, and absorption near the edge was often only half the measured."}, "notes": ["If p, d or f levels of Te form a band edge, spin–orbit coupling mixes them, which can brighten a weak or forbidden transition, though not one that parity forbids, and can shrink the spread between polarisations.", "The onsets share the error of HSE06's gap. In our tests on 150 semiconductors to which it gave 1 to 4 eV, HSE06 missed the measured gap by 0.3 eV on average, and was up to about 1 eV too narrow in ionic ones.", "Coordinates of k are in the reciprocal axes of the conventional cell.", "The remaining notes are on the crystal's structure and ground state.", "The gap in r²SCAN+rVV10 is typically 20 to 30% too narrow, by our tests.", "With spin–orbit coupling a gap in r²SCAN+rVV10 is usually too narrow, so it needn't be nearer the real one than the gap without."], "caution": "Some of these results are doubtful; see the notes after them.", "structure": {"cell": {"a": 8.451, "c": 8.755}, "sites": [["Rb", "2a", 0, 0, 0], ["K", "4c", 0, 0.5, 0], ["Ta", "2b", 0, 0, 0.5], ["Te", "8i", 0.1798, 0.1798, 0.3278]], "relaxed_in": "r²SCAN+rVV10", "starting_structure": "a calculated one from the Open Quantum Materials Database"}, "values": {"refractive_index_at_long_wavelengths": 2.39, "electronic_permittivity": 5.69, "refractive_index_at_589_nm": 2.9, "refractive_index_at_589_nm_by_polarisation": {"across c": 2.91, "along c": 2.87}, "birefringence_at_long_wavelengths": 0.004, "birefringence_at_589_nm": 0.039, "abbe_number": null, "onset_of_direct_absorption_at_1_per_μm_eV": 1.91, "onset_above_band_gap_eV": 0.05, "onset_of_direct_absorption_at_10_per_μm_eV": 2.35, "direct_absorption_at_589_nm_per_μm": 5.9, "efficiency_of_an_ideal_solar_cell_0.5_μm_thick_by_direct_absorption_percent": 24.3}, "ground_state": {"method": "r²SCAN+rVV10", "program": "dft", "energy_above_hull_meV_per_atom": 26, "magnetic_order": "none"}, "notes_on_the_results": {"notes": ["Every transition is moved up by 0.42 eV, which makes the least direct gap 1.86 eV, as in HSE06. That is also its band gap.", "The transition across r²SCAN+rVV10's least direct gap, at the zone-boundary point k = (0, 0, 1), is weak: its Kane energy 2|p|²/m is 0.86 eV, as a mean over polarisations (0.00 across c and 2.6 along c). That is summed over the 2 transitions within about 0.03 eV of the lowest. The first transition at that point whose mean Kane energy is 1 eV or more lies 0.10 eV higher.", "Some polarisation reaches 1 per μm at 1.86 eV, and at 1.96 eV all of them do, a spread of 0.09 eV. By axis, it is first reached at 1.96 eV across c and 1.86 eV along c.", "Up to 9 eV, the mean ε₂, smoothed by 0.1 eV, has peaks of 7.9 at 3.6 eV, 7.4 at 4.3 eV, 7.6 at 6.3 eV and 6.6 at 7.2 eV.", "Light of 589 nm lies above the direct gap, so the index there is the real part of a complex one, which we haven't tested and which can change fast with the wavelength. The mean index rises by 0.1462 from 656 to 486 nm, for an Abbe number of 13.0, which doesn't count, since the crystal absorbs at or near those wavelengths.", "Sunlight (AM1.5G) offers 18.0 mA/cm² above the band gap of 1.86 eV, of which a film 500 nm thick on a mirror, with no reflection at its front, absorbs 17.0. With only the radiative loss of a perfect absorber with that gap, a film's efficiency would be 24.3%.", "Spin–orbit coupling, which is left out, narrows the least direct gap by 0.15 eV, and may move the onsets by as much. The absorption at 589 nm could then be much stronger."]}, "run_times": {"this_property": ["HSE06 single point with band energies (8 atoms, 75 k-points, bands at 3 k-points): 56 s on 16 vCPUs (Intel Xeon).", "r²SCAN+rVV10 single point with independent-particle optics (8 atoms, 4×4×4 k-mesh, 110 bands, k·p interpolation between the k-points): 59 s on 4 vCPUs (Intel Xeon).", "r²SCAN+rVV10 single point with independent-particle optics (8 atoms, 4×4×4 k-mesh, 1 k-point for the optics, 20 empty bands): 34 s on 4 vCPUs (Intel Xeon).", "Together these used 21 vCPU-minutes."]}}